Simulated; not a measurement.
{"film": "amorphous In–Ga oxide (In:Ga = 1:5)", "defect": "one added F", "method": "Plane-wave PAW DFT in our DFT code, at the one k-point (¼, ¼, ¼) and at the film's own fixed lattice. r²SCAN found the structures, with the middle of a smooth cutoff at 330 eV in the searches and then at 540 eV. HSE06, DD-PBE0 and HISS are single points at those structures, at 510 eV. DD-PBE0 has 1/ε∞ = 0.298 of exact exchange, by the film's calculated ε∞, and HISS is a double range-separated hybrid. An even number of electrons was relaxed without spin, and then tested for a lower magnetic state in r²SCAN, but not in the hybrids. \"HSE06, relaxed\" is no single point, but has each structure converged again in HSE06. At each charge DFT relaxed starting structures about the site. Where a first round of those gave a form of the wanted sort, with an even number of electrons, a learned potential proposed more. The lowest form of that sort was taken, which needn't be the lowest in the cell. Where hops were searched, it then settled, step by step, into any lower minimum that it reaches with its charge kept, either over less than 0.2 eV or, if that minimum is no hop away, by a way no higher than its lowest hop. The film wasn't annealed about it. Only the ion F⁻ was searched, between the film's atoms or in the place of an O that it pushes out. The first starts lay within about 3.5 Å of the chosen O, and were followed wherever they relaxed to. A formation energy has the Fermi level at the same method's conduction edge, counts F from ½F₂ at rest, and has Kumagai and Oba's correction for a charge's images. A site that has no such form, as one that traps nothing, has no value. Two sites that lead to one form count once. Each quantity is over the sites that have it in all the methods shown, if there are at least four, and a method that lacks over a fifth of its sites isn't shown. Any groups are by the metals about the defect's anion, or for a level or a filling about the O that was taken out.", "film's_making": "The film is modelled by 8 cubic, periodic and stoichiometric cells of 180 atoms, with no surface and no hydrogen of their own. A learned potential cooled each from a melt, at 10 K/ps from 1,900 to 700 K, at no pressure. r²SCAN relaxed the cells to zero pressure, though a cube keeps a shear stress of about 1 GPa, and aged them: it put a vacancy (neutral, and +2) or a proton at each O, or a hydride beside each metal atom, relaxed, undid that and relaxed again, and kept any form that was over 0.04 eV lower with no O–O or metal–metal bond. A wider search can still find lower ones. A sputtered or ALD film isn't made so, and its structure may differ.", "known_errors": {"levels": "At 30 sites of ten such defects in three compositions, r²SCAN's search was repeated with up to twice the starts and other random shakes. Of their 55 forms, 51 kept their energy within 0.05 eV. The other four differed by 0.3 to 0.5 eV (20 to 35% of r²SCAN's mean gap), two each way, so a search can miss a lower form. In cells four times as large, relaxed again in r²SCAN at the lower cutoff and with no new search, 55 formation energies moved by 0.13 eV, and 39 levels by 0.12 (root mean squares; both about 9% of that gap). Those of charged added O, of two holes and of two trapped electrons moved by up to 0.5. At the same structures, 16 r²SCAN levels differed in VASP by 0.04 eV, and 47 formation energies by 0.08 (root mean squares; 3 and 6% of that gap)."}, "lab_check": {"levels": "No energy or level of this defect in an amorphous film was compared with a measurement, so those and their trends with composition are unchecked. In crystals, the enthalpies of making ZnF₂ and GaF₃ from their metals' oxides and F₂, with O₂ given off, were compared with measured ones, at 298 K and with r²SCAN's harmonic modes. HSE06's were 2.5% off (0.05 eV for each F; a root mean square), within our bar of 0.2 eV, r²SCAN's and DD-PBE0's 3%, and HISS's 6%. HSE06's gap of amorphous InGaZnO₄ is 21% under measured ones, and DD-PBE0's and HISS's are 8 to 9% over."}, "density_g/cm³": 5.5, "sites": "16 in 8 cells, each an O that was chosen at random, apart from its cell's others", "of_which_are_in_a_lower_form_of_their_cell,_to_which_the_defect_led,_and_needn't_be_typical": 1, "of_which_had_their_hops_searched,_and_so_could_settle_lower": 16, "mean_gap_eV": {"r²SCAN": 2.01, "HSE06": 3.13, "DD-PBE0": 4.32, "HISS": 4.14, "HSE06, relaxed": 3.16}, "the formation energy at charge −1, in eV": {"sites": 13, "mean": {"r²SCAN": -3.36, "HSE06": -3.34, "DD-PBE0": -3.9, "HISS": -3.95, "HSE06, relaxed": -3.37}, "standard_deviation": {"r²SCAN": 0.25, "HSE06": 0.24, "DD-PBE0": 0.23, "HISS": 0.21, "HSE06, relaxed": 0.24}, "least": {"r²SCAN": -3.79, "HSE06": -3.75, "DD-PBE0": -4.31, "HISS": -4.35, "HSE06, relaxed": -3.77}, "most": {"r²SCAN": -2.96, "HSE06": -2.92, "DD-PBE0": -3.48, "HISS": -3.58, "HSE06, relaxed": -2.95}, "HSE06's_mean_by_the_metals": {"Ga2": "-3.35 at 4 sites", "InGa": "-3.39 at 8 sites"}}}